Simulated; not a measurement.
{"formula": "AcMn3Ga4O12", "space_group": "Im-3", "property": "band gap", "method": {"name": "HSE06, without phonons or spin–orbit coupling, but for the values that name the coupling", "program": "dft", "known_error": "In our tests on 44 magnetic insulators of 3d metals, HSE06 missed the measured gap, mostly an edge of absorption, by 0.7 eV on average, and was usually too wide."}, "notes": ["Whether the gap is direct is judged in the zone of the magnetic cell, which is twice as large as the crystal's primitive cell and folds its bands.", "Excitations within a partly filled d shell can absorb light far below this gap.", "That is with the moments along c, and is only an estimate, since a magnet's band edges may be other states in the two methods.", "The remaining notes are on the crystal's structure and ground state.", "r²SCAN+U can choose the wrong magnetic order, or give one to a crystal that really has none."], "structure": {"cell": {"a": 7.456}, "sites": [["Mn", "6b", 0, 0.5, 0.5], ["Ga", "8c", 0.25, 0.25, 0.25], ["Ac", "2a", 0, 0, 0], ["O", "24g", 0, 0.1781, 0.3119]], "relaxed_in": "r²SCAN+U (U = 1.7 eV on Mn)", "starting_structure": "a calculated one from the Alexandria database"}, "values": {"band_gap_eV": 4.32, "gap_type": "direct", "least_direct_gap_eV": 4.32, "band_gap_with_spin_orbit_eV": 4.24, "sizes_of_the_largest_moments_within_atomic_spheres_μB": {"Mn": 3.37}}, "ground_state": {"method": "r²SCAN+U", "program": "dft", "energy_above_hull_meV_per_atom": 23, "band_gap_eV": 2.91, "band_gap_with_spin_orbit_eV": 2.83, "magnetic_order": "antiferromagnetic"}, "notes_on_the_results": {"notes": ["The gap with spin–orbit coupling is HSE06's, less the 0.08 eV that the coupling takes from the gap in r²SCAN+U on this structure."]}, "run_times": {"this_property": ["HSE06 single point with band energies (40 atoms, 3×3×3 k-mesh, bands at 2 k-points, spin-polarised): 74 s on 32 vCPUs (Intel Xeon)."]}}